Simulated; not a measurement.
{"formula": "CuCrHfSe4", "space_group": "Imma", "property": "magnetocrystalline anisotropy and orbital moments", "method": {"name": "r²SCAN with spin–orbit coupling, in the projected form, by second variation, without the spins' canting", "program": "dft", "known_error": "On insulators with first-row d³ or high-spin d⁵ ions in our tests, it missed the measured anisotropy by up to 0.35 meV per magnetic atom. On eight of those in the DFT code, second variation missed by up to 0.13 meV, which was half of that crystal's measured value, and gave the wrong sign for one with a tiny anisotropy. r²SCAN has no unique form for spins that can tilt. On 60 random magnets with small cells, in the DFT code but with older PAW data and coarser k-meshes, the spin–orbit part in its multicollinear form, which we trust less, differed from the projected form's by a median of 21%, and had the other sign for 6."}, "notes": ["In the calculated order, spins are parallel out to 3.79 Å, and opposed in all of the Cr–Cr pairs at 6.52 Å and in 4/5 at 7.54 Å. The real crystal's pattern can be another.", "With so heavy an element, second variation can be a third off a self-consistent result.", "The anisotropy is for 0 K, and includes the dipolar energy. We haven't tested the orbital moments against measurements.", "An element's sites are numbered as they come in the structure.", "The remaining notes are on the crystal's structure and ground state.", "The ground state's band edges weren't searched for again with spin–orbit coupling, so its gap with that may be too wide. The ground state's two gaps alone don't show whether spin–orbit coupling has inverted the bands.", "r²SCAN can choose the wrong magnetic order, or give one to a crystal that really has none."], "caution": "Some of these results are doubtful; see the notes after them.", "structure": {"cell": {"a": 7.539, "b": 7.582, "c": 10.635}, "sites": [["Cu", "4e", 0, 0.25, 0.6201], ["Cr", "4a", 0, 0, 0], ["Hf", "4c", 0.25, 0.25, 0.25], ["Se", "8h", 0, 0.0024, 0.2427], ["Se", "8i", 0.2314, 0.25, 0.0003]], "relaxed_in": "r²SCAN", "starting_structure": "a calculated one from the Materials Project"}, "values": {"anisotropy_constant_MJ_per_m3": 0.0069, "anisotropy_energy_meV_per_magnetic_atom": 0.0066, "easy_axis": "b", "hard_axis": "c", "direction_is_clear_of_the_known_error": false, "orbital_moments_μB": {"spins along b": {"Se2": 0.001}, "spins along a": {"Se2": 0.002}}}, "ground_state": {"method": "r²SCAN", "program": "dft", "energy_above_hull_meV_per_atom": 5, "magnetic_order": "antiferromagnetic"}, "notes_on_the_results": {"notes": ["Spin–orbit coupling is added to the collinear state by second variation. In r²SCAN the spin moments within atomic spheres are Cr ±2.93, Se2 ±0.05 μB. Without spin–orbit coupling, and on a rough k-mesh, the gap is about 0.3 eV.", "The easiest direction comes out as b. Spins along a cost 0.0066 meV per magnetic atom more, and along c, the hardest, 0.1159. The barrier between the first two is K = 0.0069 MJ/m³, to within about 0.0001 from the k-points and their smearing. K is less than semilocal functionals usually miss by in an insulator, so which direction is easier isn't settled.", "In meV per magnetic atom, the energy along a less that along b is made of −0.0219 from spin–orbit coupling in second variation and +0.0285 from the dipolar fields between the atoms (without a sample's shape). Half the change in each element's spin–orbit energy is Cu +0.0095, Cr +0.0059, Hf −0.0163, Se −0.0203. That splits what two elements cause together equally between them, and would add up to the first part if second order were exact.", "Orbital moments are means over a site's atoms, projected on orthogonalised (Löwdin) atomic orbitals, in second variation, and positive where parallel to the atom's spin.", "The dipolar part is summed over the spin density of the run without spin–orbit coupling. It leaves out each atom's field on itself, taking an atom to be all the points that lie nearest to it. With touching spheres as the atoms, it would be +0.0276 meV per magnetic atom, in place of +0.0285.", "In its projected form, r²SCAN sees the spin density only along the direction that is being tested, so a tilt of the spins away from that direction has no exchange field. Symmetry lets the spins cant when they lie along some of these directions. The projected form leaves out the energy of that canting, which can exceed the whole anisotropy, and reverse its sign. Second variation in the multicollinear form, which includes canting but can also give an ion a false anisotropy, above all one of spin ½, would make the whole energy along a less that along b +0.0218 meV per magnetic atom, in place of +0.0066.", "The finest k-mesh has 192 points, with a smearing of 0.05 eV. The directions are compared by their free energies at that smearing. The PAW data and the cutoff, of 528 eV, are the defaults of the DFT code.", "The remaining notes are on the crystal's structure and ground state.", "Calculated moments can open a gap as narrow as this crystal's in one that is really a metal, as r²SCAN's do in TaSe₂, though a real gap may also be wider."]}, "run_times": {"this_property": ["r²SCAN single point (28 atoms, 24 k-points, spin-polarised): 34 s on 16 vCPUs (Intel Xeon).", "NumPy and SciPy, dipolar sum over the spin density: 26 s on 16 vCPUs (Intel Xeon).", "r²SCAN single point with force-theorem magnetic anisotropy, continued from the converged state, 3 runs (28 atoms, 24 k-points, spin-polarised): from 2.9 min to 8.0 min (192-point k-mesh for the non-self-consistent bands) on 16 vCPUs (Intel Xeon), summing to 18 min.", "Together these used 5.2 vCPU-hours."]}}